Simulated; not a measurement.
{"formula": "TiIrPt2", "space_group": "P4/mmm", "property": "Mössbauer parameters", "of": {"nucleus": "193Ir"}, "method": {"name": "r²SCAN", "program": "dft", "known_error": "These runs use's own PAW data, which differ from the ground state's."}, "notes": ["Spin–orbit coupling is left out, which can move the gradients at and beside Ir and Pt. In our tests it moved some heavy elements' by next to nothing, and Bi's in Bi₂Se₃ by over half."], "values": {"sites": {"Ir": {"isomer_shift_mm_per_s": 0.09, "quadrupole_splitting_mm_per_s": -0.92, "Vzz_1e21_V_per_m2": -5.99, "asymmetry": 0, "Vzz_axis": "along c"}}}, "structure": {"cell": {"a": 3.86, "c": 3.954}, "sites": [["Ti", "1a", 0, 0, 0], ["Ir", "1c", 0.5, 0.5, 0], ["Pt", "2e", 0, 0.5, 0.5]], "relaxed_in": "r²SCAN", "starting_structure": "a calculated one from the Alexandria database"}, "ground_state": {"method": "r²SCAN", "program": "dft", "energy_above_hull_meV_per_atom": 18, "magnetic_order": "none"}, "notes_on_the_results": {"notes": ["The parameters are for atoms at rest. Velocities are for the γ ray of 73 keV. The splitting has the sign of eQVzz, for the ground level's tabulated quadrupole moment Q of +751 mb (Stone, IAEA, INDC(NDS)-0833, 2021).", "By Löwdin's projections in the DFT code, Ir's d orbitals hold 8.02 electrons, and dxy + dx²−y² − (dxz + dyz)/2 − dz² is +0.06, with z along the axis of Vzz. These counts move charge from anions to cations, so they compare only between sites with like neighbours, and to about 0.03 electron. A positive imbalance makes Vzz more positive, but uneven p orbitals, which aren't counted, often outweigh it.", "The isomer shift is against Ir metal, from the density at the nucleus by a straight line that is fitted to the measured shifts of 7 sites. So few sites make the known error itself unsure, and five of them are complex ions, which we calculated in salts of our own choice."]}, "run_times": {"this_property": ["r²SCAN single point with electric field gradients (4 atoms, 16,758 k-points): 94 s on 4 vCPUs (Intel Xeon).", "r²SCAN single point with electric field gradients on a coarser k-mesh as a check (4 atoms, 6,300 k-points): 40 s on 4 vCPUs (Intel Xeon).", "r²SCAN single point (4 atoms, 3,456 k-points): 22 s on 4 vCPUs (AMD EPYC).", "Together these used 10 vCPU-minutes."]}}